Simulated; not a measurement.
{"formula": "LaSb3Te6", "space_group": "P2_1/m", "property": "point defect", "of": {"defect": "Te vacancy", "site": ["Te", "2e", 0.1286, 0.25, 0.476]}, "method": {"name": "r²SCAN+rVV10 supercell at one k-point, searched from several starting structures in PBEsol, corrected for its size, and set against HSE06's band edges", "program": "VASP 6.6.1, with our DFT code for the band edges and the permittivity, and pydefect 0.10.1 for the correction", "known_error": "Seven anion vacancies' levels were 0.6 eV from measured ones on average; formation energies were 0.5 eV off for Schottky and Frenkel pairs, nearly all in halides, and a like calculation of neutral oxygen vacancies was 0.8 eV off."}, "notes": ["The remaining notes are on the crystal's structure and ground state.", "Without spin–orbit coupling, a narrow gap in r²SCAN+rVV10 of a compound of Sb, Te, Hg or Tl can be too wide as well as too narrow.", "With spin–orbit coupling a gap in r²SCAN+rVV10 is usually too narrow, so it needn't be nearer the real one than the gap without."], "caution": "Some of these results are doubtful; see the notes after them.", "values": {"host_band_gap_eV": 0.83, "stable_charges": [2, 0], "further_charges_may_be_stable": true, "transition_levels": [{"charges": "+2/0", "above_valence_band_eV": 0.28, "below_conduction_band_eV": 0.55}], "formation_energy_with_fermi_level_at_valence_band_top_eV": {"+2": 0.76, "+1": 1.24, "0": 1.32}, "formation_energy_with_fermi_level_in_mid_gap_eV": 1.32, "growth_for_these_energies": {"favours_the_defect": "most", "chemical_potentials_from_elements_at_0_K_eV": {"Te": -0.2}, "in_equilibrium_with": ["the phases into which the crystal would decompose, in its place", "solid Sb₈Te₉", "solid Sb₂Te₃ from the Materials Project"]}, "capture_of_a_carrier": {"charge_before": 1, "captures": "hole", "zero_phonon_line_eV": 0.49, "relaxation_energy_eV": 0.4, "mean_phonon_energy_meV": 9, "huang_rhys_factor": 41.8, "classical_barrier_to_nonradiative_capture_eV": 0.01, "emission_peak_if_radiative_eV": null, "emission_width_at_300_K_eV": null}}, "structure": {"cell": {"a": 13.04, "b": 4.298, "c": 13.028, "beta": 109.71}, "sites": [["La", "2e", 0.1941, 0.25, 0.0425], ["Sb", "2e", 0.3466, 0.25, 0.4537], ["Sb", "2e", 0.6073, 0.25, 0.1432], ["Sb", "2e", 0.9508, 0.25, 0.6917], ["Te", "2e", 0.1286, 0.25, 0.476], ["Te", "2e", 0.2346, 0.25, 0.798], ["Te", "2e", 0.5659, 0.25, 0.3867], ["Te", "2e", 0.6013, 0.25, 0.9208], ["Te", "2e", 0.756, 0.25, 0.7456], ["Te", "2e", 0.9743, 0.25, 0.1141]], "relaxed_in": "r²SCAN+rVV10", "starting_structure": "a guess, made by putting other elements into a known structure and scaling its cell"}, "ground_state": {"method": "r²SCAN+rVV10", "program": "our DFT code", "energy_above_hull_meV_per_atom": 33, "magnetic_order": "none"}, "notes_on_the_results": {"notes": ["Charges from +2 to 0 were calculated, in a supercell of 60 atoms whose images lie 12.9 Å apart. There, at one mean-value k-point, away from Γ, VASP relaxed nine defect structures with PBEsol, and then, with r²SCAN+rVV10, the best at each charge that the defect held. A relaxation stops, often at its first step in the second functional, once it is predicted to gain under 4 meV more in the first or 8 meV in the second, and that gain is counted. One that runs out of steps may have up to 50 meV left. The size correction (after Kumagai and Oba) uses a static permittivity of 23 to 55 by axis. Of three sites it is on the one that is lowest at a charge of +2, by 0.76 and 0.93 eV in PBEsol. Its other charges were started only there, and on another site its levels may differ. Of the six sites that Te has, only three were calculated.", "Aligned by the mean electrostatic potential, HSE06's valence-band top lies 0.13 eV below r²SCAN+rVV10's, and its conduction-band bottom 0.11 eV above r²SCAN+rVV10's, whose gap is 0.59 eV with the supercell's settings. These values leave out spin–orbit coupling, which narrows the ground state's gap by 0.18 eV. Unless it is said below, a deep level stays put while those edges move, so its depth changes by that edge's shift.", "The level (+2/0) takes more than one electron at once (negative U), and there the charge +1 lies 0.21 eV higher.", "At a charge of +2, its 3 nearest Sb (at first 2.95 to 2.99 Å away) move about 0.3 Å outwards. At a charge of 0, its 3 nearest Sb (at first 2.95 to 2.99 Å away) move by up to 0.4 Å outwards and 0.8 Å inwards.", "These energies put the crystal 33 meV per atom above its competing phases of other formulas, so it is taken as level with them, which narrows the chemical potentials' range or fixes them.", "At a charge of +1 the defect can capture a hole from the valence-band top, which frees 0.49 eV. The atoms then move, by 5.3 amu^½ Å in mass-weighted distance, and give 0.40 eV to phonons, so the emission peaks at 0.09 eV. Of that relaxation, 0.06 eV is the correction for the cell's size, mostly for the ions' polarisation beyond it. The motion and its forces are only those within the cell. By the forces that set off that motion, the phonons' mean energy is 9 meV, and so the Huang–Rhys factor is 42. That makes the band 0.14 eV wide at half its height in the cold, and 0.34 eV at 300 K. The two states' parabolas cross 0.01 eV up, which is the classical barrier to capture without light. Any error in HSE06's gap passes into these energies. This capture is at the level (+2/+1), 0.49 eV above the valence-band top and 0.35 eV below the conduction-band bottom. That isn't among the levels above, since the state at a charge of +1 misses being stable by 0.21 eV where it comes nearest. In that state, with one unpaired electron and 43% of the atoms' spin on one Sb, its 3 nearest Sb (at first 2.95 to 2.99 Å away) move by up to 0.3 Å outwards and 0.2 Å inwards. Stiff modes rule the phonons' mean energy, so the Huang–Rhys factor is a lower bound. By these energies so much of what the capture frees goes to phonons that it would hardly give light, so its peak and width are only for information. In our tests in GaN, this method's emission peaks were 0.15 to 0.9 eV too low.", "No run was made at a negative charge, since the search stops where PBEsol shows no level of the defect's own for more electrons, so such a state isn't ruled out. That near the valence-band top, and at so high a charge, (+2/0) may not lie in the gap at all, given the error of the correction for the cell's size. Not every starting structure settled in the search for a distortion that traps an electron at a charge of +2, so a lower state at a charge of +1 may have been missed.", "With the Fermi level at the conduction-band bottom, Sb on Te's site and a distant vacancy of Sb together cost 2.2 eV less, so there this vacancy may turn into such a pair. A separate search, for the crystal's doping limits, found this defect lower, with a formation energy at the valence-band top of 2.04 eV at a charge of −2, though perhaps on another site. So a stable charge or a level may be missing or wrong here.", "The remaining notes are on the crystal's structure and ground state.", "The ground state's band edges weren't searched for again with spin–orbit coupling, so its gap with that may be too wide."]}, "run_times": {"this_property": ["Our DFT code, r²SCAN single point (20 atoms, 18 k-points): 24 s on 4 vCPUs (AMD EPYC).", "Our DFT code, r²SCAN single point (20 atoms, 56 k-points): 14 s on 16 vCPUs (AMD EPYC).", "Our DFT code, r²SCAN single point with band energies, 5 runs (20 atoms): from 13 s (36 k-points, bands at 4 k-points) to 44 s (40 k-points, bands at 86 k-points) on 16 vCPUs, summing to 2.1 min.", "Our DFT code, HSE06 single point with band energies (20 atoms, 18 k-points, bands at 3 k-points): 3.8 min on 32 vCPUs (Intel Xeon).", "Our DFT code, r²SCAN DFPT Γ-point phonons, permittivity and Born charges with their ground state (20 atoms, 56 k-points, 312-point k-mesh for the density and further k-points of its own for the field's response): 5.5 min on 32 vCPUs (AMD EPYC).", "pydefect, finite-size charge corrections, 10 runs: 3 s each on 4 vCPUs (AMD EPYC), summing to 30 s.", "Its runs, timed or not, include those on the perfect crystal, and any on an element, but not those behind its hull of competing phases."]}}